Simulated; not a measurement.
{"property": "capture of carriers at a defect's level", "host": "wurtzite ZnO", "formula": "ZnO", "space_group": "P6_3mc", "defect": "Rh on a site of Zn", "symbol": "Rh_Zn", "level": "(+2/+1)", "series": ["Capture at the levels of Rh_Zn in wurtzite ZnO", "Capture at the (+2/+1) level of Rh_Zn in wurtzite ZnO, alone and with a neighbouring defect", "Capture at the (+2/+1) level of defects on a site of Zn in wurtzite ZnO", "Capture at the (+2/+1) level of Rh on a cation's site, in several hosts"], "method": "Every value is calculated by DFT, and not measured, in our plane-wave PAW DFT code. Each is under its method's name: the screened hybrid HSE06; DD-r²SCAN, which is r²SCAN with a share of 1/ε∞ = 0.229 of unscreened exact exchange; the middle-range hybrid HISS; or plain r²SCAN, whose gap is too narrow. The cell has 140 sites, on r²SCAN's lattice, with one mean-value k-point and smooth cutoffs centred on 510 eV (HSE06 and HISS) and 540 eV (DD-r²SCAN and r²SCAN). Each charge's start came from a search of many sites, shapes and spins in r²SCAN and HSE06. HSE06 relaxed those starts. To find two states that a downhill path joins, one charge's structure is then given the other charge and relaxed. Each method relaxed both states at those spins, and followed each along the line through the minima, with closed shells kept unpolarised. Lower electronic states were searched for at both minima's structures, and not at the other points. The points take a looser SCF tolerance than the default, which moved a test's energy by under 0.2 meV. Where the carrier leaves its orbital on the defect, the difference of the two curves is extended as a straight line. Levels have Kumagai and Oba's correction (Phys. Rev. B 89, 195205), and count from that method's own band edges. The ions beyond the cell are added, as a second vibration that a point charge displaces, to the relaxation energies, Huang–Rhys factors, light, barriers and cross-sections. Cross-sections follow Alkauskas, Yan and Van de Walle (Phys. Rev. B 90, 075202), on each method's anharmonic curves. All take HSE06's electron–phonon coupling with the bands within 26 meV of the edge, uncorrected for the cell's charge, and a point charge's Sommerfeld factor at HSE06's harmonic mean mass. That analysis is by our own code. There is no spin–orbit coupling, dispersion term, vibrational entropy or narrowing of the gap by vibrations.", "lab_check": {"result": "This kind missed most of the marks that were set before it was compared with measurements. Only its levels passed. The figures are HSE06's, mostly for Si, Ge and GaN, and no gate oxide or silicon nitride was checked.", "levels": "Passed in HSE06 and DD-r²SCAN, and missed in the other two. 55 of 57 were found, and missed by 0.13 eV on average (10% of the gap), and by up to 0.67. DD-r²SCAN's missed by 0.13, HISS's by 0.18 and r²SCAN's by 0.28. Differences within a host missed by 0.14 eV, which is 90% of their mean size, though those over 0.2 eV had the right sign in 93% of pairs. The only three in oxides (Ga₂O₃ and ZnO) were all about 0.4 eV too shallow (34 to 71% of their depth). HSE06's gaps of GaN and AlN are 8% too narrow, and the other hybrids' 5 to 16% too wide. Oxides' gaps may be further off.", "relaxation_energies": "Missed. 20 were too large by 0.17 eV on average (53% of the measured mean), as an offset and not a factor, and the other hybrids' were larger still. In GaN about 0.07 eV of that comes from how the measured ones are defined. Changes within a host were good to 28%, and those over 0.1 eV had the right sign in 96% of pairs. Ten phonon energies were 37% too low, largely as they leave out the ions beyond the cell.", "light": "Missed. All 16 energies were too low, by 0.45 eV on average (17%; DD-r²SCAN's missed by 12% and HISS's by 11%) and by up to 1.3 in ZnO, though changes over 0.2 eV within a host all had the right sign. Ten widths in GaN were within 11% on average, but their order was unreliable.", "cross_sections": "Missed badly. 30 of 44 got a value. The 16 that release under three times their relaxation energy were off by a median factor of 10, and by up to 10⁵. The other 14 were off by a median factor of about 6,000, and by up to 10¹⁰ or more, nearly all too low, as were all 7 at attractive centres.", "barriers": "Missed. The cross-sections' own had a value for only 11, which missed by 0.02 eV on average, or as much as their size. Of the 16 classical barriers on the curves, 8 were under 0.1 eV, and the rest were 0.12 to 2.3 eV. So a high barrier or a small cross-section here doesn't show that the real capture is slow."}, "known_error": "A random sample, of 69 levels of 25 defects, was repeated in HSE06 in a cell about twice as large, at one k-point. In gaps over 2 eV the levels moved by 0.3% of the gap on average, the relaxation energies by 1.5% of their mean and the barriers by 5% of theirs. In narrower gaps those were 1.3%, 7% and 27%, the last mostly in a few cases. Cross-sections typically moved under twofold, but at worst by over 10⁵ (in Ge). By the later, fuller set of those repeats, about one in nine distances between the minima, and one in seven Huang–Rhys factors, moved by 10% or more. Searching 26 crossings in all coordinates changed their barriers by about 20% of their mean, and lowered 5 by over 0.1 eV. In a small cell, VASP's HSE06 repeated 172 sums of the two relaxation energies to 0.3% of their mean in the wider gaps, and to 0.5% in the narrower. In one more it ended in another electronic state, and was 55% higher. A barrier that rests on an extended curve is rough. Searching 47 defects again, with three times the random moves, found a state that was over 0.1 eV lower at 5 of their 154 stable charges (3%), all in oxides.", "definitions": "Q is the mass-weighted distance along the straight line from the higher charge's minimum (x = 0) to the lower's (x = 1). A charge's relaxation energy is its energy at the other's structure above its own minimum. Its phonon energy is from the cell's curvature along Q about that minimum, and its Huang–Rhys factor counts the phonons in its relaxation. A barrier on the curves is the least classical energy at which the two states meet, with the carrier at its band's edge. Tunnelling or a crossing off the line can make a real activation energy far lower, and a repulsive centre's field adds to it. Marcus's is (released − λ)²/4λ, for the mean relaxation energy λ, where the two are within twofold. A capture is inverted if it releases more than the final charge's relaxation energy. Light's energies are vertical ones, between the level and that band's edge. They're given where they lie in the gap and both charges keep the carrier on the defect, and don't show that it glows. A width is at half height, for a Gaussian. It takes one vibration along the line for all those in the cell, and so is narrower than they would give wherever soft and stiff ones both take part. A cross-section is for direct capture by many phonons alone, into one final structure, and is the coefficient over √(3kT/m), with the density-of-states mass. It leaves out capture through excited or hydrogen-like states, other vibrations, Auger capture and light, so a real one can be far larger. The carrier is taken to be in its band, though many oxides trap holes by themselves. A host's atom between the sites, with an empty site beside it, has sometimes just swung aside by about 1 Å, with its bonds whole. A small v is a vacancy.", "band_gap_eV": {"HSE06": 2.54, "DD-r²SCAN": 3.35, "HISS": 3.46, "r²SCAN": 1.26}, "level_above_valence_band_eV": {"HSE06": 0.76, "DD-r²SCAN": 1.03, "HISS": 0.93, "r²SCAN": 0.13}, "distance_between_the_minima_u½Å": {"HSE06": 2.5, "DD-r²SCAN": 2.46, "HISS": 2.41, "r²SCAN": 2.48}, "longest_move_of_an_atom_Å": {"HSE06": 0.23, "DD-r²SCAN": 0.23, "HISS": 0.24, "r²SCAN": 0.22}, "part_of_each_relaxation_energy_from_ions_beyond_the_cell_eV": 0.21, "states": [{"charge": 2, "net_spin_μB": 1, "structure_in_HSE06": "One Rh lies 0.34 Å from a 4-fold site of Zn, with 5 O at 1.89 to 2.05 Å. Of the host's other atoms, these have drawn apart: Zn–O from 1.98 to 3.30 Å.", "relaxation_is_a_rough_one_from_an_extended_curve_in": "r²SCAN", "relaxation_energy_eV": {"HSE06": 0.94, "DD-r²SCAN": 0.95, "HISS": 1.07, "r²SCAN": 0.68}, "phonon_energy_meV": {"HSE06": 33, "DD-r²SCAN": 34, "HISS": 37, "r²SCAN": 27}, "Huang_Rhys_factor": {"HSE06": 25.0, "DD-r²SCAN": 25.0, "HISS": 26.0, "r²SCAN": 20.0}}, {"charge": 1, "net_spin_μB": 2, "structure_in_HSE06": "One Rh lies 0.32 Å from a 4-fold site of Zn, with 5 O at 2.04 to 2.08 Å. Of the host's other atoms, these have drawn apart: Zn–O from 1.98 to 3.24 Å.", "relaxation_energy_eV": {"HSE06": 1.05, "DD-r²SCAN": 1.1, "HISS": 1.2, "r²SCAN": 0.81}, "phonon_energy_meV": {"HSE06": 33, "DD-r²SCAN": 34, "HISS": 37, "r²SCAN": 29}, "Huang_Rhys_factor": {"HSE06": 28.0, "DD-r²SCAN": 29.0, "HISS": 30.0, "r²SCAN": 24.0}}], "electron_capture": {"reaction": "Rh_Zn(+2) + e⁻ → Rh_Zn(+1)", "centre": "attractive", "energy_released_eV": {"HSE06": 1.78, "DD-r²SCAN": 2.32, "HISS": 2.53, "r²SCAN": 1.13}, "barrier_rests_on_an_extended_curve_in": "DD-r²SCAN and r²SCAN", "barrier_on_the_curves_eV": {"r²SCAN": 0.03}, "Marcus's_barrier_eV": {"HSE06": 0.16, "DD-r²SCAN": 0.41, "HISS": 0.43, "r²SCAN": 0.05}, "emitted_light_eV": {"HSE06": 0.73, "DD-r²SCAN": 1.23, "HISS": 1.33, "r²SCAN": 0.32}, "its_width_at_0_K_eV": {"HSE06": 0.49, "DD-r²SCAN": 0.51, "HISS": 0.55}, "absorbed_light_that_frees_the_carrier_eV": {"DD-r²SCAN": 3.28}, "doubts_on_the_cross_section": "The coupling is that of one of several orbitals of nearly the same energy, so the carrier's own may differ. An attractive centre often captures much faster through its hydrogen-like states.", "direct_multiphonon_cross_section_at_300_K_cm²": {"HSE06": 1.2e-15, "DD-r²SCAN": 6e-18, "HISS": 3.5e-18, "r²SCAN": 1.7e-14}, "its_range_among_the_hybrids_in_decades": 2.5, "in_HSE06": {"coupling_eV_per_u½Å": 0.016, "coupling_taken_at": "Rh_Zn(+1)", "Sommerfeld_factor_at_300_K": 18.0, "coefficient_at_300_K_cm³_per_s": 2.7e-08, "cross_section_cm²": {"150 K": 8.5e-16, "450 K": 1.7e-15}, "its_activation_energy_near_300_K_eV": 0.02}}, "hole_capture": {"reaction": "Rh_Zn(+1) + h⁺ → Rh_Zn(+2)", "centre": "repulsive", "energy_released_eV": {"HSE06": 0.76, "DD-r²SCAN": 1.03, "HISS": 0.93, "r²SCAN": 0.13}, "barrier_rests_on_an_extended_curve_in": "DD-r²SCAN", "barrier_on_the_curves_eV": {"HSE06": 0.01, "DD-r²SCAN": 0.0, "HISS": 0.01}, "Marcus's_barrier_eV": {"HSE06": 0.01, "DD-r²SCAN": 0.0, "HISS": 0.01, "r²SCAN": 0.13}, "emitted_light_eV": {"DD-r²SCAN": 0.07}, "absorbed_light_that_frees_the_carrier_eV": {"HSE06": 1.81, "DD-r²SCAN": 2.12, "HISS": 2.13, "r²SCAN": 0.94}, "direct_multiphonon_cross_section_at_300_K_cm²": {"HSE06": 1.5e-17, "DD-r²SCAN": 2.3e-17, "HISS": 1.6e-17, "r²SCAN": 1.3e-19}, "its_range_among_the_hybrids_in_decades": 0.2, "in_HSE06": {"coupling_eV_per_u½Å": 0.028, "coupling_taken_at": "Rh_Zn(+2)", "Sommerfeld_factor_at_300_K": 0.0015, "coefficient_at_300_K_cm³_per_s": 1.4e-10, "cross_section_cm²": {"150 K": 2.3e-18, "450 K": 3.3e-17}, "its_activation_energy_near_300_K_eV": 0.06}}, "agreement_between_methods": {"the_level_lies": {"in the gap's lower half": "HSE06, DD-r²SCAN, HISS and r²SCAN"}, "the_lower_barrier_on_the_curves_is": {"the hole's": "HSE06, DD-r²SCAN and HISS", "the electron's": "r²SCAN"}, "the_electron's_capture_is": {"inverted": "HSE06, DD-r²SCAN, HISS and r²SCAN"}, "the_hole's_capture_is": {"not inverted": "HSE06, HISS and r²SCAN", "inverted": "DD-r²SCAN"}, "range_of_λ_among_the_hybrids_as_percent_of_its_mean": 13}, "atoms_in_HSE06": {"orbital_that_takes_the_carrier": "By Löwdin's projections at x = 0.5 and one k-point, which can make like atoms differ, it has 53% on Rh1 (mostly d), 20% on O1 (mostly p), 9% on O3 (mostly p) and 9% on O2 (mostly p), and 1% on the half of the atoms that is furthest from the defect.", "bonds_and_near_distances_that_change_most_Å_from_+2_to_+1": ["O1–Rh1 1.892 → 2.041", "O3–Rh1 1.929 → 2.041", "O2–Rh1 1.929 → 2.038", "O1–Zn3 2.071 → 1.968", "Zn2–O1 2.070 → 1.967", "Zn1–O3 2.068 → 1.967"], "columns": "atom | place at x = 0, in Å from the defect's middle | move to x = 1, in Å | moments at x = 0 and 1, in μB | Bader charges likewise", "nearest_atoms": ["Rh1 | 0.00 0.00 0.00 | 0.08 0.04 0.01 | 0.62 1.43 | 1.60 1.38", "O1 | 1.63 0.94 -0.18 | 0.20 0.12 -0.04 | 0.07 0.16 | -1.06 -1.21", "O2 | 0.18 -1.91 -0.20 | -0.11 -0.07 -0.02 | 0.12 0.16 | -1.13 -1.21", "O3 | -1.56 1.11 -0.20 | -0.11 -0.05 -0.02 | 0.12 0.16 | -1.13 -1.21", "O4 | 0.04 0.03 2.05 | 0.03 0.02 0.04 | 0.00 0.00 | -1.19 -1.21", "O5 | 0.02 0.01 -2.05 | 0.06 0.03 -0.01 | -0.01 -0.02 | -1.19 -1.22", "Zn1 | -3.23 0.04 0.38 | 0.00 -0.02 -0.01 | 0.00 0.01 | 1.31 1.31", "Zn2 | 3.37 -0.02 0.38 | 0.01 0.04 -0.01 | 0.01 0.01 | 1.32 1.31", "Zn3 | 1.67 2.93 0.39 | 0.04 0.00 -0.01 | 0.01 0.01 | 1.32 1.31"]}, "curves_in_HSE06": {"columns": "x | Q in u½Å | the cell's energy in eV above its own minimum, of Rh_Zn(+2) | of Rh_Zn(+1). Brackets mark a point that the curve leaves out, as one charge's electrons are changing their state there or before it, and a dash one that wasn't obtained.", "points": ["-1.67 | -4.17 | 2.615 | –", "-1.25 | -3.12 | 1.413 | –", "-0.84 | -2.09 | 0.613 | (2.457)", "-0.42 | -1.06 | 0.151 | 1.693", "0.00 | 0.00 | 0.000 | 0.841", "0.25 | 0.63 | 0.050 | 0.472", "0.50 | 1.25 | 0.194 | 0.208", "0.75 | 1.88 | 0.425 | 0.052", "1.00 | 2.50 | 0.730 | 0.000", "1.41 | 3.53 | (1.262) | 0.135", "1.87 | 4.67 | – | 0.590", "2.35 | 5.87 | – | 1.387", "2.87 | 7.18 | – | 2.582"]}, "host_crystal": {"primitive_cell_Å": ["3.2354 0.0000 0.0000", "-1.6177 2.8020 0.0000", "0.0000 0.0000 5.2115"], "supercell_matrix": [[2, 4, -1], [1, -3, -1], [-4, -3, -1]], "nearest_image_Å": 12.4, "means_over_directions_in_r²SCAN": {"optical_permittivity": 4.36, "static_permittivity": 9.08, "mean_longitudinal_optical_phonon_meV": 70}, "masses_of_one_band_and_valley_in_HSE06": {"electron": {"density_of_states": 0.25, "harmonic_mean": 0.25}, "hole": {"density_of_states": 1.7, "harmonic_mean": 0.7}}}, "run_times": ["HSE06 relaxation and search for lower electronic states in our DFT code, 3 runs (140 atoms): 27 to 39 s each on one H100.", "HSE06 in our DFT code: both charges' relaxations, the points of both curves, and the searches for lower electronic states (140 atoms): 251 s on one H100.", "HSE06 relaxation of the perfect supercell, and band edges in the primitive cell, in our DFT code (140 atoms): 13 s on one H200.", "HSE06 electron–phonon couplings with the band edges in our DFT code (140 atoms): 141 s on one H100.", "DD-r²SCAN in our DFT code: both charges' relaxations, the points of both curves, and the searches for lower electronic states (140 atoms): 316 s on one H100.", "DD-r²SCAN relaxation of the perfect supercell, and band edges in the primitive cell, in our DFT code (140 atoms): 17 s on one H200.", "HISS in our DFT code: both charges' relaxations, the points of both curves, and the searches for lower electronic states (140 atoms): 303 s on one H100.", "HISS relaxation of the perfect supercell, and band edges in the primitive cell, in our DFT code (140 atoms): 26 s on one H200.", "r²SCAN in our DFT code: both charges' relaxations, the points of both curves, and the searches for lower electronic states (140 atoms): 1,098 s on 32 vCPUs (Intel Xeon).", "r²SCAN relaxation of the perfect supercell, and band edges in the primitive cell, in our DFT code (140 atoms): 12 s on 32 vCPUs (AMD EPYC)."]}